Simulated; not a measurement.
{"material": "amorphous SiO₂/largely crystalline HfO₂ with an oxide layer of 50% Ba and 50% Ca", "family": "dipole layers between amorphous silica and largely crystalline hafnia", "design": {"dopant": "Ca", "codopant": "Ba", "share": 50}, "added_cations_1e14_per_cm2": {"Ba": 3.63, "Ca": 3.63}, "method": "Learned potentials made this structure. NEP89 quenched the two films, and PET-MAD relaxed them, and then, with every mass set to 25 u, melted the middle of the stack at 5000 K, held it at 3200 K for 4.5 ps, cooled it to 1400 K in 9 ps and then to 100 K, and relaxed it. r²SCAN at 500 eV (PAW, Γ point, dipole correction) then relaxed it for up to 12 steps, towards 0.12 eV/Å. Atoms tagged 0 stayed where the potentials put them, and those tagged 2 moved as one body. The undoped stacks' and crystalline oxides' values were calculated beforehand in the DFT code, with the same PAW files. A threshold shift is the vacuum step of a blank, which is the same stack with a layer of HfO₂, less this stack's.", "check_against_measurements": "This method missed its check: for six elements, differences between mean shifts were 0.32 V off, where 0.25 was allowed and predicting no change gives 0.44. That supports a large change's direction, and not its size. The other quantities are unchecked. No measured shift was compared for Ba. No measured shift was compared for Ca.", "limits": "There is no silicon channel, gate metal or fixed charge, and the layer was put at the interface by hand. The potentials have no explicit long-range electrostatics. PET-MAD's energies favour large dipoles more than r²SCAN's do, so it probably exaggerates differences between layers. The slab's free faces can set its gap. The melt's height is fixed by an assumed volume for each oxide, which the added thickness mostly repeats.", "note": "This is one small glass. Its step scatters from glass to glass by 0.6 to 1.2 V, depending on the layer, so only the mean of many is a prediction. A state's shares are as the DFT code divides it among the atoms, and another division would give other shares.", "zero_of_the_shifts": "The blank only adds HfO₂ to HfO₂, which should shift nothing, yet its vacuum step lies 0.26 ± 0.05 V from that of the stack with no layer, for an unknown cause. So the zero of these shifts is unsure by about that much, and those from the blank were mostly more negative than the measured ones.", "threshold_shift_of_all_cells_V": {"mean": -1.093, "standard_error": 0.077, "cells": 128, "mean_from_the_stack_with_no_layer": -0.828}, "r2SCAN": {"vacuum_step_hafnia_less_silica_eV": -1.342, "slab_gap_eV": 3.605, "highest_filled_state_shares": {"O": 0.92, "Si": 0.04, "Hf": 0.0, "Ca": 0.0, "Ba": 0.04}, "lowest_empty_state_shares": {"O": 0.4, "Si": 0.0, "Hf": 0.59, "Ca": 0.01, "Ba": 0.0}, "threshold_shift_V": -0.564, "largest_force_left_eV_per_angstrom": 0.139, "dopants": {"Ba": {"effective_coordination_number": 7.32, "oxygen_bond_angstrom": 2.807, "share_of_its_oxygens_on_Si": 0.59, "share_of_its_oxygens_on_Hf": 0.52}, "Ca": {"effective_coordination_number": 4.85, "oxygen_bond_angstrom": 2.343, "share_of_its_oxygens_on_Si": 0.16, "share_of_its_oxygens_on_Hf": 0.89}}, "Si_O_Si_bridges": 45, "oxygens_on_one_Si": 7, "O_O_bonds": 0}, "structure_from_the_learned_potentials": {"cell_angstrom": [10.5, 10.5, 29.0], "elements": "O O O O O Si O Si O O O O Si O Si O Si O Si O O O O Si O Si Si Si O Si O O O Si O Si Si O Si Si O O Si O O Si O Si O O O O O O O Si Si O O O O Si O O O O O O Si O O Si O Hf O O O O Hf Hf O O Hf O O Hf O O Hf O Hf O O O O O Hf O Hf O O O O O O O Hf O O O Hf Hf Hf O O Hf O Hf Hf O O O Hf Hf Hf O O O O O O Hf Hf Hf O O Hf O O O O O O Hf O O Ca O O Ba O Ba Ba O Ca O Ba Ca O Ca", "tags": "0001011101010110011000000001011011100000001011011100110001011111101111011222212112112211212122221211222212212112211212122211112221121112111112121111111111111111", "positions_angstrom": [[1.98, 3.914, 7.852], [7.871, 2.614, 7.97], [5.545, 5.747, 6.474], [5.648, 8.636, 10.489], [4.013, 0.08, 5.894], [1.537, 1.182, 12.186], [4.751, 6.302, 12.242], [0.984, 6.16, 11.162], [9.98, 6.447, 5.092], [7.411, 6.007, 11.822], [4.756, 4.007, 8.241], [4.007, 4.052, 13.286], [0.583, 4.335, 8.581], [8.672, 1.51, 10.269], [6.106, 9.295, 11.884], [0.914, 9.46, 8.831], [7.845, 2.907, 6.355], [8.526, 3.868, 12.76], [2.965, 0.852, 9.731], [8.814, 4.104, 5.834], [8.344, 1.584, 5.519], [6.611, 7.559, 8.151], [1.002, 4.284, 5.438], [5.262, 9.753, 6.51], [1.362, 9.98, 6.318], [8.335, 0.04, 6.042], [10.143, 5.045, 5.932], [0.996, 9.354, 10.489], [5.351, 8.254, 5.886], [6.253, 6.488, 12.87], [2.793, 1.001, 13.278], [2.798, 0.661, 8.145], [10.018, 5.894, 11.899], [8.404, 10.41, 10.339], [0.871, 10.2, 12.041], [9.176, 7.733, 5.73], [5.084, 4.227, 6.672], [10.095, 8.07, 7.027], [2.203, 3.553, 6.264], [0.196, 9.522, 7.383], [6.27, 3.27, 6.104], [4.989, 9.603, 8.097], [3.721, 5.006, 12.037], [9.394, 0.018, 7.297], [1.938, 1.744, 10.71], [4.898, 3.311, 9.717], [2.123, 1.965, 5.959], [4.065, 0.141, 13.803], [9.674, 9.468, 10.568], [2.218, 5.691, 12.12], [6.756, 10.362, 6.381], [8.835, 9.25, 5.113], [6.488, 8.137, 12.949], [7.445, 9.883, 9.148], [10.26, 2.956, 8.754], [2.582, 0.539, 6.546], [6.294, 7.138, 6.604], [2.677, 9.892, 10.417], [7.734, 7.048, 5.923], [4.883, 1.108, 14.839], [8.713, 4.273, 10.164], [8.657, 4.985, 11.607], [6.345, 3.234, 10.352], [5.001, 10.299, 12.514], [0.57, 2.251, 12.888], [10.331, 5.324, 7.535], [4.327, 1.746, 9.851], [0.968, 5.23, 9.865], [8.727, 2.847, 9.328], [3.917, 4.283, 10.623], [3.7, 4.014, 5.856], [6.169, 8.898, 8.97], [4.412, 2.881, 19.554], [1.746, 7.348, 22.38], [5.244, 0.664, 23.908], [10.496, 0.978, 22.082], [5.243, 3.472, 23.846], [1.748, 6.97, 20.144], [8.747, 2.097, 22.375], [8.801, 1.013, 16.492], [9.446, 9.719, 15.634], [1.744, 0.665, 23.903], [5.836, 2.941, 18.051], [10.442, 5.054, 17.987], [5.248, 8.725, 23.854], [5.247, 7.349, 22.385], [1.834, 10.433, 18.962], [9.329, 10.132, 18.234], [3.497, 10.013, 23.48], [3.805, 9.39, 14.78], [10.498, 10.015, 23.478], [4.048, 8.736, 17.357], [3.496, 0.979, 22.088], [8.747, 5.912, 23.905], [5.242, 5.911, 23.908], [7.0, 8.757, 21.903], [0.879, 3.441, 16.9], [10.496, 6.231, 22.086], [10.438, 0.511, 19.658], [5.228, 6.924, 20.201], [1.745, 5.911, 23.901], [3.496, 6.232, 22.085], [1.742, 3.472, 23.841], [6.996, 6.232, 22.093], [5.25, 3.956, 16.511], [3.49, 3.501, 21.891], [10.494, 4.761, 23.47], [10.438, 7.646, 17.703], [10.496, 8.752, 21.9], [0.041, 1.88, 15.724], [7.089, 6.266, 19.716], [3.492, 4.762, 23.472], [5.245, 2.097, 22.379], [10.358, 2.061, 18.215], [9.811, 4.404, 15.487], [6.997, 10.015, 23.484], [2.425, 2.096, 16.865], [1.745, 2.096, 22.372], [8.552, 8.493, 17.069], [1.749, 8.723, 23.849], [8.745, 3.473, 23.844], [10.491, 3.503, 21.887], [9.682, 2.91, 14.125], [5.079, 10.153, 16.52], [10.374, 6.625, 19.47], [7.026, 9.849, 16.632], [6.994, 3.506, 21.893], [6.996, 0.982, 22.094], [8.748, 8.724, 23.857], [1.904, 4.869, 15.924], [9.098, 5.067, 20.059], [6.994, 4.762, 23.477], [10.296, 3.504, 19.762], [2.835, 1.869, 18.811], [8.758, 7.531, 20.213], [8.751, 0.666, 23.905], [0.17, 6.254, 16.1], [1.39, 1.973, 20.338], [1.87, 3.77, 18.809], [7.333, 7.085, 17.903], [8.851, 7.024, 15.643], [3.505, 8.755, 21.898], [7.524, 2.172, 17.418], [8.747, 7.351, 22.385], [7.446, 10.228, 11.712], [1.15, 7.521, 15.018], [3.43, 8.572, 19.525], [9.07, 1.976, 20.288], [8.2, 1.737, 14.633], [1.473, 9.874, 16.308], [1.084, 7.763, 10.972], [3.65, 6.69, 15.055], [6.324, 2.411, 12.682], [6.305, 5.917, 14.346], [3.661, 3.093, 15.218], [6.593, 4.601, 18.84], [9.562, 8.498, 13.326], [7.288, 5.322, 16.265], [4.676, 1.048, 17.844], [3.576, 4.987, 20.04]]}, "structure_after_r2SCAN": {"cell_angstrom": [10.5, 10.5, 29.0], "elements": "O O O O O Si O Si O O O O Si O Si O Si O Si O O O O Si O Si Si Si O Si O O O Si O Si Si O Si Si O O Si O O Si O Si O O O O O O O Si Si O O O O Si O O O O O O Si O O Si O Hf O O O O Hf Hf O O Hf O O Hf O O Hf O Hf O O O O O Hf O Hf O O O O O O O Hf O O O Hf Hf Hf O O Hf O Hf Hf O O O Hf Hf Hf O O O O O O Hf Hf Hf O O Hf O O O O O O Hf O O Ca O O Ba O Ba Ba O Ca O Ba Ca O Ca", "tags": "0001011101010110011000000001011011100000001011011100110001011111101111011222212112112211212122221211222212212112211212122211112221121112111112121111111111111111", "positions_angstrom": [[1.98, 3.914, 7.852], [7.871, 2.614, 7.97], [5.545, 5.747, 6.474], [5.631, 8.58, 10.454], [4.013, 0.08, 5.894], [1.444, 1.199, 12.107], [4.676, 6.205, 12.043], [0.921, 6.15, 11.162], [9.98, 6.447, 5.092], [7.384, 6.069, 11.745], [4.756, 4.007, 8.241], [3.898, 4.0, 13.216], [0.583, 4.335, 8.581], [8.606, 1.505, 10.272], [6.042, 9.253, 11.848], [0.914, 9.46, 8.831], [7.845, 2.907, 6.355], [8.418, 3.89, 12.745], [2.947, 0.829, 9.727], [8.814, 4.104, 5.834], [8.344, 1.584, 5.519], [6.611, 7.559, 8.151], [1.002, 4.284, 5.438], [5.262, 9.753, 6.51], [1.362, 9.98, 6.318], [8.335, 0.04, 6.042], [10.143, 5.045, 5.932], [0.981, 9.343, 10.484], [5.351, 8.254, 5.886], [6.136, 6.429, 12.736], [2.731, 1.054, 13.159], [2.798, 0.661, 8.145], [9.95, 5.868, 11.868], [8.366, 10.396, 10.332], [0.825, 10.192, 12.012], [9.176, 7.733, 5.73], [5.084, 4.227, 6.672], [10.095, 8.07, 7.027], [2.203, 3.553, 6.264], [0.196, 9.522, 7.383], [6.27, 3.27, 6.104], [4.989, 9.603, 8.097], [3.61, 4.93, 11.951], [9.394, 0.018, 7.297], [1.852, 1.713, 10.618], [4.789, 3.326, 9.729], [2.123, 1.965, 5.959], [3.925, 0.073, 13.646], [9.643, 9.467, 10.527], [2.139, 5.676, 12.137], [6.756, 10.362, 6.381], [8.835, 9.25, 5.113], [6.317, 8.079, 12.926], [7.411, 9.897, 9.136], [10.26, 2.956, 8.754], [2.582, 0.539, 6.546], [6.294, 7.138, 6.604], [2.67, 9.87, 10.421], [7.734, 7.048, 5.923], [4.775, 0.953, 14.728], [8.643, 4.243, 10.14], [8.576, 4.975, 11.572], [6.172, 3.386, 10.489], [4.919, 10.278, 12.388], [0.449, 2.259, 12.765], [10.331, 5.324, 7.535], [4.31, 1.724, 9.87], [0.934, 5.231, 9.862], [8.74, 2.827, 9.315], [3.652, 4.21, 10.528], [3.7, 4.014, 5.856], [6.159, 8.888, 8.957], [4.446, 2.318, 19.767], [1.305, 7.344, 22.077], [4.802, 0.661, 23.605], [10.054, 0.974, 21.779], [4.801, 3.468, 23.543], [1.302, 7.067, 19.938], [8.305, 2.094, 22.072], [8.785, 1.009, 16.429], [9.159, 9.668, 15.514], [1.302, 0.661, 23.6], [5.723, 2.698, 18.021], [10.519, 4.804, 18.066], [4.806, 8.721, 23.551], [4.806, 7.345, 22.082], [1.571, 10.333, 18.936], [9.124, 10.016, 18.073], [3.055, 10.009, 23.176], [3.56, 9.296, 14.541], [10.056, 10.011, 23.175], [3.624, 8.661, 17.132], [3.054, 0.975, 21.785], [8.305, 5.908, 23.602], [4.8, 5.907, 23.605], [6.558, 8.753, 21.6], [0.963, 3.235, 16.847], [10.054, 6.227, 21.783], [10.195, 0.409, 19.511], [4.843, 6.964, 19.911], [1.303, 5.907, 23.598], [3.054, 6.228, 21.782], [1.301, 3.468, 23.538], [6.554, 6.229, 21.79], [5.244, 3.605, 16.377], [3.048, 3.497, 21.588], [10.052, 4.757, 23.167], [10.157, 7.445, 17.556], [10.054, 8.748, 21.597], [0.006, 1.778, 15.556], [6.67, 6.204, 19.433], [3.05, 4.758, 23.169], [4.803, 2.093, 22.076], [10.112, 1.95, 17.985], [9.57, 4.29, 15.509], [6.556, 10.011, 23.181], [2.307, 1.687, 16.737], [1.303, 2.093, 22.069], [8.293, 8.356, 16.865], [1.308, 8.719, 23.546], [8.303, 3.469, 23.541], [10.049, 3.499, 21.584], [9.587, 2.876, 14.07], [4.804, 9.998, 16.352], [10.014, 6.498, 19.323], [6.653, 9.487, 16.532], [6.552, 3.502, 21.59], [6.554, 0.978, 21.791], [8.306, 8.72, 23.554], [1.73, 4.673, 15.716], [8.518, 4.953, 19.672], [6.552, 4.758, 23.174], [9.699, 3.381, 19.505], [2.795, 1.632, 18.771], [8.36, 7.448, 19.932], [8.309, 0.662, 23.602], [-0.018, 6.092, 15.994], [0.992, 2.082, 20.004], [2.362, 3.542, 18.372], [7.085, 6.801, 17.586], [8.71, 6.907, 15.444], [3.063, 8.751, 21.595], [7.477, 2.151, 17.405], [8.306, 7.347, 22.082], [7.416, 10.15, 11.71], [0.95, 7.346, 14.902], [3.067, 8.421, 19.306], [8.6, 1.846, 19.995], [8.09, 1.761, 14.61], [1.271, 9.71, 16.18], [1.029, 7.752, 10.978], [3.43, 6.583, 14.805], [6.24, 2.337, 12.68], [6.13, 5.782, 14.177], [3.576, 2.911, 15.115], [5.815, 4.523, 18.89], [9.423, 8.391, 13.217], [7.158, 5.081, 15.964], [4.584, 0.915, 17.707], [3.658, 4.756, 19.781]]}, "run_times": ["melt and quench of 2 cells with the learned potential PET-MAD, 64 runs (160 atoms): 1,966 to 6,242 s each on 4 vCPUs (AMD EPYC, Intel Xeon).", "r²SCAN relaxation, 128 runs (160 atoms): 118 to 1,112 s each on 16 vCPUs (AMD EPYC, Intel Xeon).", "HSE06 single point, 4 runs (160 atoms): 519 to 1,405 s each on 16 vCPUs (AMD EPYC, Intel Xeon)."]}